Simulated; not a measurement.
{"formula": "CsSb(PO4)2", "space_group": "P-3", "property": "point defect", "of": {"defect": "O vacancy", "site": ["O", "2d", "1/3", "2/3", 0.1528]}, "method": {"name": "DD-RSH-CAM supercell at one k-point, with the atoms held where r²SCAN left them after a search in PBEsol, and corrected for its size", "program": "VASP 6.6.1, with our DFT code for the band gap and the permittivities, and pydefect 0.10.1 for the correction", "known_error": "Seven anion vacancies' levels were 0.2 eV from measured ones on average."}, "notes": ["VASP then ran DD-RSH-CAM on three of the defect's structures and on the perfect cell, with the atoms held. Those are the states that were stable in r²SCAN or might become so, and the hybrid hasn't tested any other charge. The valence-band top is the perfect cell's highest level, moved by r²SCAN's step from its k-point to the true top, and the gap of 8.1 eV is DD-RSH-CAM's by our DFT code. These values leave out spin–orbit coupling, which hardly changes the ground state's gap. DD-RSH-CAM's share of exact exchange falls from 100% at short range to 38% at long range, which is the inverse of the crystal's electronic permittivity, and is half way between at 0.4 Å.", "In our tests on nine oxides of Zn, Cd or main-group metals, DD-RSH-CAM's gap was always wider than the measured one, by 0.7 eV on average. So this gap may be too wide, and levels may lie nearer one edge or both than is given.", "The remaining notes are on the crystal's structure and ground state.", "The gap in r²SCAN is typically 20 to 30% too narrow, by our tests."], "caution": "Some of these results are doubtful; see the notes after them.", "values": {"host_band_gap_eV": 8.08, "stable_charges": [2, 1, 0], "further_charges_may_be_stable": true, "transition_levels": [{"charges": "+2/+1", "above_valence_band_eV": 3.43, "below_conduction_band_eV": 4.65}, {"charges": "+1/0", "above_valence_band_eV": 4.07, "below_conduction_band_eV": 4.01}]}, "structure": {"cell": {"a": 4.851, "c": 9.269}, "sites": [["Cs", "1a", 0, 0, 0], ["Sb", "1b", 0, 0, 0.5], ["P", "2d", "1/3", "2/3", 0.3123], ["O", "2d", "1/3", "2/3", 0.1528], ["O", "6g", 0.0551, 0.3498, 0.3745]], "relaxed_in": "r²SCAN", "starting_structure": "a measured one from the Crystallography Open Database"}, "ground_state": {"method": "r²SCAN", "program": "our DFT code", "energy_above_hull_meV_per_atom": 0, "magnetic_order": "none"}, "notes_on_the_results": {"notes": ["Charges from +2 to 0 were calculated, in a supercell of 48 atoms whose images lie 9.7 Å apart. There, at one mean-value k-point, away from Γ, VASP relaxed seven defect structures with PBEsol, and then, with r²SCAN, the best at each charge that the defect held. A relaxation stops, often at its first step in the second functional, once it is predicted to gain under 4 meV more in the first or 8 meV in the second, and that gain is counted. One that runs out of steps may have up to 50 meV left. The size correction (after Kumagai and Oba) uses a static permittivity of 6.0 to 6.7 by axis. Of two sites it is on the one that is lowest at a charge of +2, by 1.07 eV in PBEsol. Its other charges were started only there, and on another site its levels may differ.", "As the Fermi level rises through the gap, the defect's charge goes from +2 to +1, then 0. (+2/+1) lies 3.43 eV above the valence-band top and 4.65 eV below the conduction-band bottom. (+1/0) lies 4.07 eV above the valence-band top and 4.01 eV below the conduction-band bottom. No negative state was found to be stable in the gap.", "Counting from the valence-band top, the study from r²SCAN's energies, in HSE06's gap of 5.2 eV, has (+2/+1) at 1.69 eV; (+1/0) at 2.24 eV. That puts (+2/+1) 3.54 eV and (+1/0) 3.00 eV below HSE06's conduction-band bottom.", "At a charge of +2, its nearest P (at first 1.48 Å away) moves about 0.8 Å outwards. At a charge of +1, with one unpaired electron and 47% of the atoms' spin on one P, its nearest P (at first 1.48 Å away) moves about 0.15 Å outwards. At a charge of 0, its nearest P (at first 1.48 Å away) moves about 0.15 Å inwards.", "At a charge of +1, DD-RSH-CAM leaves a force of 1.7 eV/Å, net of any in the perfect cell, on an atom, so that state might gain up to some tenths of an eV by relaxing.", "No run was made at a negative charge, since the search stops where PBEsol shows no level of the defect's own for more electrons, so such a state isn't ruled out."]}, "run_times": {"this_property": ["Our DFT code, r²SCAN DFPT permittivity and Born charges with their ground state (12 atoms, 75 k-points, further k-points of its own for the field's response): 12 s on 16 vCPUs (AMD EPYC).", "Our DFT code, RPA@r²SCAN dielectric matrix at one q-point with its ground state (12 atoms, 4 k-points, 788 empty bands, 150 eV screening cutoff): 11 s on 16 vCPUs (AMD EPYC).", "Our DFT code, DD-RSH-CAM single point (12 atoms, 32 k-points): 21 s on 16 vCPUs (AMD EPYC).", "Our DFT code, DD-RSH-CAM's screened stand-in single point with band energies (12 atoms, 32 k-points, bands at 1 k-point): 19 s on 16 vCPUs (AMD EPYC).", "Our DFT code, r²SCAN single point (12 atoms, 75 k-points): 6 s on 4 vCPUs (AMD EPYC).", "Our DFT code, HSE06 single point with band energies (12 atoms, 32 k-points, bands at 1 k-point): 22 s on 16 vCPUs (AMD EPYC).", "Our DFT code, r²SCAN single point with band energies (12 atoms, 144 k-points, bands at 4 k-points): 9 s on 4 vCPUs (AMD EPYC).", "Our DFT code, r²SCAN DFPT Γ-point phonons, permittivity and Born charges with their ground state (12 atoms, 75 k-points, further k-points of its own for the field's response): 21 s on 16 vCPUs (AMD EPYC).", "pydefect, finite-size charge corrections, 9 runs: 2 s each on 4 vCPUs, summing to 18 s.", "Its runs, timed or not, include those on the perfect crystal, and the semilocal search for the defect's structures."]}}